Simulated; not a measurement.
{"formula": "Sr2PtSn6", "space_group": "P-3m1", "property": "orbital make-up of the electronic states", "method": {"name": "r²SCAN, with Löwdin's projections of the states", "program": "our DFT code", "known_error": "In our tests on 61 crystals, our DFT code and VASP agreed within 0.05 eV on a centre and 1 point on a share nine times in ten, but another choice of orbitals often changes a share by 10 to 60% of itself, and typically moves a centre by 0.1 eV, or by 0.3 for an early metal's d and 0.7 for a metal's p."}, "notes": ["Our DFT code projects the states on free atoms' orbitals, made orthogonal by Löwdin's method, and our own script averages over energy, so counts and shares are approximate.", "A shell's centre is the mean energy of the middle 80% of its filled states, over all its element's atoms, and its marks are the means around their 10% and 90% points. Its count includes its share of the bonds, so a formally empty shell has one too.", "Energies are from the Fermi level, and states are counted down to −12 eV, or −17 for Sn 5s and Sn 5p. A shell may have gaps between its marks, so its centre is a mean and needn't be a level. Weight in a distant band can pull a mark far out, and the centre too.", "Densities of states are of both spins, and are converged to about 5%, except beside narrow peaks and in dips. Those at the Fermi level are averaged over about 0.1 eV, so beside a steep edge they take in its tail.", "The rest of the states lies in shells that aren't named, such as most elements' outer s, or in no orbital, as between the atoms. Most metals' empty p shells aren't projected on, so their neighbours' counts and shares take in part of that weight.", "The empty d shell of Sr is projected on for the shares, and not for the counts.", "The d shell of Sr is wide enough to take in part of the neighbours' states, so its weight at the Fermi level can be too high.", "These states are calculated without spin–orbit coupling, which would split Pt 5d and Sn 5p.", "The remaining notes are on the crystal's structure and ground state.", "r²SCAN puts grey tin, the reference for Sn, about 0.1 eV per atom too far below white tin, the metal (against the real difference in Mehl et al., arXiv:2010.07168). So a metal's formation energy can be about 0.1 eV too high for each Sn atom, as our fit to measured intermetallics also finds, with a wide scatter. That changes its energy above the hull only where elemental Sn is a competing phase."], "structure": {"cell": {"a": 6.797, "c": 6.039}, "sites": [["Sr", "2d", "1/3", "2/3", 0.1676], ["Pt", "1a", 0, 0, 0], ["Sn", "6i", 0.1725, 0.8275, 0.6907]], "relaxed_in": "r²SCAN", "starting_structure": "a calculated one from the Alexandria database"}, "values": {"filled_shells": {"Pt 5d": {"electrons_per_atom": 9.1, "centre_eV": -3.69, "lower_mark_eV": -5.2, "upper_mark_eV": -2.0}, "Sn 5s": {"electrons_per_atom": 1.6, "centre_eV": -7.23, "lower_mark_eV": -9.9, "upper_mark_eV": -2.3}, "Sn 5p": {"electrons_per_atom": 2.8, "centre_eV": -3.02, "lower_mark_eV": -7.3, "upper_mark_eV": -0.7}}, "states_at_the_fermi_level_per_eV_per_atom": 0.41, "mean_states_per_eV_per_atom_in_ranges_from_the_fermi_level": {"−1.5 to 0 eV": 0.43, "−0.3 to 0 eV": 0.38, "0 to 0.3 eV": 0.42, "0 to 1.5 eV": 0.45}, "shares_at_the_fermi_level_percent": {"Sn 5p": 61, "Sr 4d": 14, "Sn 5s": 13, "Pt 5d": 5, "the rest": 6}, "states_at_the_fermi_level_per_eV_per_atom_of_its_element": {"Sr 4d": 0.26, "Pt 5d": 0.2, "Sn 5s": 0.078, "Sn 5p": 0.37}}, "ground_state": {"method": "r²SCAN", "program": "our DFT code", "energy_above_hull_meV_per_atom": 60, "magnetic_order": "none"}, "notes_on_the_results": {"notes": ["Within 1.5 eV of the Fermi level the density of states, per eV and atom and averaged over about 0.1 eV, is highest (0.64) at +1.45 eV. Within 1.5 eV of the Fermi level it is lowest (0.27) at +0.40 eV."]}, "run_times": {"this_property": ["Our DFT code, r²SCAN single point with density of states, 2 runs (9 atoms, 6×6×6 k-mesh, 11×11×11 k-mesh for the density of states): 16 to 18 s each on 16 vCPUs (AMD EPYC).", "Of these, the runs added for the analysis of the shells (methods run: r²SCAN) used 4.3 vCPU-minutes.", "Of these, the runs added for the analysis of the Fermi level (methods run: r²SCAN) used 4.8 vCPU-minutes.", "A calculation may also rest on runs that weren't added for it."]}}